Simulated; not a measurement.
{"formula": "TlAg3S2", "space_group": "Pbcn", "property": "effective masses", "method": {"name": "r²SCAN without spin–orbit coupling or phonons, as the bare bands' conductivity masses, averaged over each edge's carriers at 300 K", "program": "The DFT code and BoltzTraP2 26.3.1", "known_error": "In our tests against HSE06 with spin–orbit coupling, r²SCAN's mean masses were 8% off for the electrons of 12 semiconductors and 13% off for the holes of nine, which were mostly too light."}, "notes": ["A carrier's mass is the harmonic mean over directions.", "The distance to the next band is the least at one k-point, among the states within 0.1 eV of the edge.", "Spin–orbit coupling on its heavy atoms can change the masses markedly.", "Coordinates of k are in the reciprocal axes of the conventional cell.", "The remaining notes are on the crystal's structure and ground state.", "r²SCAN puts Cu's and Ag's filled d levels too high, so such a compound's gap is typically 0.6 to 1.1 eV too narrow, and can close."], "values": {"electron_mass_mₑ": 0.34, "electron_masses_by_direction_mₑ": {"along a": 0.29, "along b": 0.3, "along c": 0.52}, "electron_density_of_states_mass_mₑ": 0.34, "effective_density_of_conduction_states_at_300_K_per_cm3": 5e+18, "conduction_bottom_at": "Γ", "distance_to_the_next_conduction_band_eV": 0.46, "hole_mass_mₑ": 0.88, "hole_masses_by_direction_mₑ": {"along a": 0.55, "along c": 1.2, "along b": 1.4}, "hole_density_of_states_mass_mₑ": 1.6, "effective_density_of_valence_states_at_300_K_per_cm3": 5.2e+19, "valence_top_at": "near k = (0, 0, 0.3)", "distance_to_the_next_valence_band_eV": 0.0}, "structure": {"cell": {"a": 8.414, "b": 8.865, "c": 6.978}, "sites": [["Tl", "4c", 0, 0.0834, 0.25], ["Ag", "4c", 0, 0.6704, 0.25], ["Ag", "8d", 0.1747, 0.4028, 0.1114], ["S", "8d", 0.1806, 0.3282, 0.4797]], "relaxed_in": "r²SCAN", "starting_structure": "a measured one from the Crystallography Open Database"}, "ground_state": {"method": "r²SCAN", "program": "dft", "energy_above_hull_meV_per_atom": 17, "magnetic_order": "none"}, "run_times": {"this_property": ["r²SCAN single point with band energies, 6 runs (24 atoms, 54 k-points): from 16 s (bands at 30 k-points) to 92 s (bands at 320 k-points) on 16 vCPUs (AMD EPYC), summing to 5.1 min.", "BoltzTraP2, band interpolation and Boltzmann transport (24 atoms, 7 bands, 556 irreducible k-points): 13 s on 4 vCPUs (AMD EPYC).", "Together these used 83 vCPU-minutes."]}}